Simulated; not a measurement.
{"formula": "YbRh2Ge2", "space_group": "I4/mmm", "property": "optical response and colour of a metal", "method": {"name": "r²SCAN", "program": "dft", "known_error": "In our tests on 21 metals, its reflectance near 633 nm missed the measured one by 4 percentage points in the median, but by 19 to 28 in copper, TiN and AuAl₂, and in an earlier test by 38 in VN."}, "notes": ["The spectrum is that of independent particles, without local fields or spin–orbit coupling. The free electrons' damping isn't calculated, but taken as 0.1 eV. The transitions between bands are smeared by 0.1 eV, and their lifetimes, which would smooth peaks and dips, are left out.", "A reflectance is a flat surface's at normal incidence, and the colour is that of its mirror reflection in daylight. They and ε are means over polarisations. The film is free-standing and has that mean ε, and the sunlight is AM1.5G. The sphere is far smaller than the wavelength, and a value for a range is a mean over photon energy.", "Correlation, which makes the electrons of a narrow f band heavier, is left out, so the real plasma energies are probably lower. r²SCAN misplaces the f levels of Yb, so the transitions from or to them are unreliable.", "The lowest plasmon is taken as the first energy at which ε₁ rises through zero with an ε₂ under 2, or under 5 if that zero is sharp. The strongest peak of energy loss can lie far higher. Over 8 eV ε₁ often grazes zero, so the plasmon can be many eV wide, and another zero could have counted. Its energy hasn't been tested against measurement.", "The remaining notes are on the crystal's structure and ground state.", "r²SCAN binds trivalent Yb too weakly, by about 0.6 eV for each Yb atom beyond its usual error, and divalent YbCl₂ by 0.4, in our tests against measurement. It also puts Yb's filled 4f levels too high, which narrows the gap of a compound of divalent Yb or closes it."], "caution": "The crystal's structure or ground state is in some doubt; see the notes after the results.", "values": {"unscreened_plasma_energy_of_free_electrons_eV": 3.7, "least_unscreened_plasma_energy_over_polarisations_eV": 3.32, "polarisation_of_plasmon_and_onset": "along c", "lowest_plasmon_eV": 14.83, "interband_onset_eV": null, "reflectance_percent": {"450 nm": 43, "550 nm": 51, "633 nm": 51, "650 nm": 51}, "permittivity_at_633_nm": {"ε1": 0.29, "ε2": 17}, "interband_ε2": {"0.5 eV": 67, "0.75 eV": 48, "1 eV": 32, "1.25 eV": 25, "1.5 eV": 17, "2 eV": 17, "3 eV": 10, "5 eV": 6.0}, "colour_CIELAB": {"L*": 76, "a*": 2, "b*": 7, "C*": 8}, "sunlight_absorbed_by_an_opaque_piece_percent": 44, "daylight_through_a_10_nm_film_percent": 31, "width_of_hyperbolic_range_eV": 0.0, "absorption_of_a_small_sphere_in_water_um2_per_um3": {"400 to 700 nm": 20, "700 to 1350 nm": 6.2}, "mean_interband_ε2_from_800_to_2500_nm": 37}, "structure": {"cell": {"a": 4.118, "c": 10.319}, "sites": [["Yb", "2a", 0, 0, 0], ["Rh", "4d", 0, 0.5, 0.25], ["Ge", "4e", 0, 0, 0.3761]], "relaxed_in": "r²SCAN", "starting_structure": "a calculated one from the Materials Project"}, "ground_state": {"method": "r²SCAN", "program": "dft", "energy_above_hull_meV_per_atom": 0, "magnetic_order": "none"}, "notes_on_the_results": {"notes": ["The free electrons' plasma energy is 3.70 eV (3.3 across c and 4.3 along c). The plasmon is given for light polarised along c, where the crystal conducts best. That polarisation's ε₁ first rises through zero at 2.49 eV, but with an ε₂ of 8.2 that is too damped to count as a plasmon. The lowest zero that is sharp, or has little loss, is the plasmon at 14.83 eV.", "Up to 8 eV, the mean ε₂ of the transitions between bands has a local peak of 72 at 0.6 eV. For light polarised along c, the ε₂ of the transitions between bands is already over 1 at 0.3 eV, the lowest energy that is looked at, so no onset is given. A clear window, in which it stays under 1 just above the plasmon, is looked for only where the plasmon lies under 5 eV.", "At 633 nm, by axis, ε is 1.6 + 21i across c and −2.4 + 10i along c. Depending on the polarisation, it reflects 53% across c and 48% along c, a contrast of 5 points.", "Between 0.5 and 5 eV, a small sphere of it in water absorbs with its most prominent peak at 4.63 eV, where its cross-section for each volume is 67 μm² per μm³ and ε is −0.79 + 5.2i for the polarisation that absorbs most. The sphere's plasmon needs ε₁ near −3.5 and a small ε₂.", "From 3.71 eV to 4.53 eV, ε₁ is negative for one polarisation and positive for another, and that is the widest of several such stretches. But to count as hyperbolic it has to be larger in size than ε₂ in both, and no such range is 0.05 eV wide. Within that stretch it comes nearest at 4.16 eV, where ε is −1.9 + 8.5i across c and 2.3 + 10i along c.", "The remaining notes are on the crystal's structure and ground state.", "Spin–orbit coupling takes the ground state's density of states at the Fermi level from 0.49 to 1.03 per eV per atom. So large a change may come from a sharp peak, and is then unreliable."]}, "run_times": {"this_property": ["r²SCAN single point with independent-particle optics (5 atoms, 864 k-points, 42 empty bands): 6.2 min on 4 vCPUs (AMD EPYC)."]}}